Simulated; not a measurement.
{"formula": "IrPt2B2", "space_group": "C2/m", "property": "orbital make-up of the electronic states", "method": {"name": "r²SCAN, with Löwdin's projections of the states", "program": "our DFT code", "known_error": "In our tests on 61 crystals, our DFT code and VASP agreed within 0.05 eV on a centre and 1 point on a share nine times in ten, but another choice of orbitals often changes a share by 10 to 60% of itself, and typically moves a centre by 0.1 eV, or by 0.3 for an early metal's d and 0.7 for a metal's p."}, "notes": ["Our DFT code projects the states on free atoms' orbitals, made orthogonal by Löwdin's method, and our own script averages over energy, so counts and shares are approximate.", "A shell's centre is the mean energy of the middle 80% of its filled states, over all its element's atoms, and its marks are the means around their 10% and 90% points. Its count includes its share of the bonds, so a formally empty shell has one too.", "Energies are from the Fermi level, and states are counted down to −12 eV, or −17 for B 2p. A shell may have gaps between its marks, so its centre is a mean and needn't be a level. Weight in a distant band can pull a mark far out, and the centre too.", "Densities of states are of both spins, and are converged to about 5%, except beside narrow peaks and in dips. Those at the Fermi level are averaged over about 0.1 eV, so beside a steep edge they take in its tail.", "The rest of the states lies in shells that aren't named, such as most elements' outer s, or in no orbital, as between the atoms. Most metals' empty p shells aren't projected on, so their neighbours' counts and shares take in part of that weight.", "These states are calculated without spin–orbit coupling, which would split Ir 5d and Pt 5d."], "structure": {"cell": {"a": 12.499, "b": 3.569, "c": 5.593, "beta": 102.45}, "sites": [["Ir", "4i", 0.2261, 0, 0.1945], ["Pt", "4i", 0.0972, 0, 0.7004], ["Pt", "4i", 0.4347, 0, 0.7526], ["B", "4i", 0.2551, 0, 0.5803], ["B", "4i", 0.3828, 0, 0.0819]], "relaxed_in": "r²SCAN", "starting_structure": "a calculated one from the Alexandria database"}, "values": {"filled_shells": {"Ir 5d": {"electrons_per_atom": 7.8, "centre_eV": -4.06, "lower_mark_eV": -7.8, "upper_mark_eV": -1.3}, "Pt 5d": {"electrons_per_atom": 8.8, "centre_eV": -3.98, "lower_mark_eV": -6.9, "upper_mark_eV": -1.6}, "B 2p": {"electrons_per_atom": 2.4, "centre_eV": -5.81, "lower_mark_eV": -9.1, "upper_mark_eV": -1.9}}, "states_at_the_fermi_level_per_eV_per_atom": 0.28, "mean_states_per_eV_per_atom_in_ranges_from_the_fermi_level": {"−1.5 to 0 eV": 0.41, "−0.3 to 0 eV": 0.29, "0 to 0.3 eV": 0.28, "0 to 1.5 eV": 0.27}, "shares_at_the_fermi_level_percent": {"Pt 5d": 41, "Ir 5d": 28, "B 2p": 17, "the rest": 14}, "states_at_the_fermi_level_per_eV_per_atom_of_its_element": {"Ir 5d": 0.4, "Pt 5d": 0.29, "B 2p": 0.12}}, "ground_state": {"method": "r²SCAN", "program": "our DFT code", "energy_above_hull_meV_per_atom": 75, "magnetic_order": "none"}, "notes_on_the_results": {"notes": ["Within 1.5 eV of the Fermi level the density of states, per eV and atom and averaged over about 0.1 eV, is highest (0.72) at the lower end of that range. Within 1.5 eV of the Fermi level it is lowest (0.23) at +0.50 eV."]}, "run_times": {"this_property": ["Our DFT code, r²SCAN single point with density of states (10 atoms, 700 k-points, 4,332-point k-mesh for the density of states): 52 s on 16 vCPUs (AMD EPYC)."]}}